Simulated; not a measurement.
{"formula": "BaSrYBiO6", "space_group": "F-43m", "property": "electric field gradients and quadrupole couplings", "method": {"name": "r²SCAN", "program": "dft", "known_error": "In our tests on 74 crystals, 83 quadrupole couplings of various elements lay typically 10% from the measured ones, and within 25% four times in five, though small ones can be far off."}, "notes": ["The gradients are for atoms at rest. Vzz is the tensor's principal value of largest size. A coupling is the size of eQVzz/h, for the isotope's tabulated quadrupole moment Q (Stone, IAEA, INDC(NDS)-0833, 2021).", "Spin–orbit coupling is left out, which can move the gradients at and beside Bi. In our tests it moved some heavy elements' by next to nothing, and Bi's in Bi₂Se₃ by over half.", "The remaining notes are on the crystal's structure and ground state.", "The gap in r²SCAN is typically 20 to 30% too narrow, by our tests."], "structure": {"cell": {"a": 8.548}, "sites": [["Ba", "4a", 0, 0, 0], ["Sr", "4b", 0.5, 0.5, 0.5], ["Y", "4c", 0.25, 0.25, 0.25], ["Bi", "4d", 0.75, 0.75, 0.75], ["O", "24g", 0.507, 0.25, 0.25]], "relaxed_in": "r²SCAN", "starting_structure": "a calculated one from the Materials Project"}, "values": {"sites": {"Ba": {"Vzz_1e21_V_per_m2": 0.0}, "Sr": {"Vzz_1e21_V_per_m2": 0.0}, "Y": {"Vzz_1e21_V_per_m2": 0.0}, "Bi": {"Vzz_1e21_V_per_m2": 0.0}, "O": {"Vzz_1e21_V_per_m2": 6.81, "asymmetry": 0.2, "Vzz_axis": "along ⟨100⟩ (along its bonds to Bi and Y)", "isotope": "17O", "quadrupole_coupling_size_MHz": 4.22, "highest_NQR_line_MHz": 1.25}}}, "ground_state": {"method": "r²SCAN", "program": "dft", "energy_above_hull_meV_per_atom": 52, "magnetic_order": "none"}, "notes_on_the_results": {"notes": ["By Löwdin's projections, O's p orbital along the axis of Vzz holds 1.53 electrons, and the two across it 1.75 each on average. These counts move charge from anions to cations, so they compare only between sites with like neighbours, and to about 0.03 electron. In our tests such counts followed large changes of a gradient, but not always those of about 10%.", "The remaining notes are on the crystal's structure and ground state.", "Another structure of this formula, one from the Materials Project in space group P222, lies 34 meV per atom below the crystal."]}, "run_times": {"this_property": ["r²SCAN single point with electric field gradients (10 atoms, 6×6×6 k-mesh): 8 s on 4 vCPUs (AMD EPYC).", "r²SCAN single point (10 atoms, 6×6×6 k-mesh): 9 s on 4 vCPUs (AMD EPYC).", "Together these used 68 vCPU-seconds."]}}